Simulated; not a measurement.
{"series": "Displacing C, bonded to 4 Si, in SiC (4H structure)", "what_changes": "the kick's direction (indexed in hexagonal axes)", "about": "These values are gathered from the members' own records, and the series may have further members that aren't given here. A pair of members is compared in the methods that have both. The methods disagree on it if two put it in opposite orders, each by more than any stated margin, and it's otherwise too close to tell if one is within that margin. Signs are counted likewise. A percentage is null where the mean size is within the margin. Agreement between methods doesn't show that they're right.", "quantities": [{"quantity": "the threshold displacement energy for any lasting damage, in eV", "methods_and_checks": ["Molecular dynamics in r²SCAN, in VASP, from rest, in cells of about 140 to 200 atoms. The damage may be among any of the crystal's elements, and not only the struck one. In tetrahedral semiconductors this method passed its check against measurements. It sets r²SCAN's least threshold for a vacancy and an interstitial, over 10 to 16 directions, against one study's least threshold for each atom, as measured by irradiation with electrons: Si in Si, 10.4 against 12.9 eV (−19%, Loferski and Rappaport, Phys. Rev. 111, 432 (1958)); Ge in Ge, 9.52 against 14.5 eV (−34%, Loferski and Rappaport, Phys. Rev. 111, 432 (1958)); C in diamond, 31.1 against 35 eV (−11%, Phys. Rev. B 14, 3690 (1976)); C in SiC (3C), 18 against 21 eV (−14%, Limoge, C. R. Physique 9, 370 (2008)); As in GaAs, 10.4 against 10 eV (+4%, Barry et al., IEEE Trans. Nucl. Sci. 37, 1726 (1990)); P in InP, 10.4 against 8 eV (+30%, Massarani and Bourgoin, Phys. Rev. B 34, 2470 (1986)); Ga in GaN, 23.7 against 19 eV (+25%, IEEE Trans. Nucl. Sci. (2002)). The median error is 19%, against a pass mark of 25%. Of the 13 pairs whose measured values differ by a factor of 1.5 or more, 11 are in the right order, against a mark of 80%, and the error in their log ratios is 32% of those ratios' size, against a mark of 50%. Our rule for an empty site was changed after InP's first results had been seen. That is 7 of the 14 atoms that were planned, and the rest were left out for their cost and their little use in chips. Indium in InP wasn't among them, as its two measurements disagree (3 to 4 eV, and 6.7), but our 10.4 eV is at least 55% over both, and with 6.7 the pairs' order would just miss its mark. Our damage may be among any element and has to last only a picosecond or less, whereas a measurement is put down to one element, and sees only defects that last far longer."], "members": [{"member": "about 3° off [0 0 0 1], 68° from pointing at a bonded neighbour", "note": "Of this element's two sites, the struck one is that with an atom of the other element 3.15 Å away along c.", "r²SCAN": 93.0}, {"member": "about 3° off [0 0 0 −1], 3° from pointing at a bonded neighbour", "note": "Of this element's two sites, the struck one is that with an atom of the other element 3.15 Å away along c.", "r²SCAN": 93.0}, {"member": "about 3° off [1 1 −2 0], 36° from pointing at a bonded neighbour", "note": "Of this element's two sites, the struck one is that with an atom of the other element 3.15 Å away along c.", "r²SCAN": 19.7}, {"member": "about 3° off [1 0 −1 0], 59° from pointing at a bonded neighbour", "note": "Of this element's two sites, the struck one is that with an atom of the other element 3.15 Å away along c.", "r²SCAN": 31.1}, {"member": "about 3° off the line of one of its bonds, towards that neighbour, 3° from pointing at a bonded neighbour", "note": "The site that is emptied is one of Si. Of this element's two sites, the struck one is that with an atom of the other element 3.15 Å away along c.", "r²SCAN": 41.0}, {"member": "about 3° off the line of one of its bonds, away from that neighbour, 68° from pointing at a bonded neighbour", "note": "Of this element's two sites, the struck one is that with an atom of the other element 3.15 Å away along c.", "r²SCAN": 21.6}, {"member": "random direction 1, along [−1 0.52 0.48 0.73], 45° from pointing at a bonded neighbour", "note": "Of this element's two sites, the struck one is that with an atom of the other element 3.15 Å away along c.", "r²SCAN": 26.0}, {"member": "random direction 2, along [0.45 0.55 −1 0.12], 26° from pointing at a bonded neighbour", "note": "Of this element's two sites, the struck one is that with an atom of the other element 3.15 Å away along c. At 51.4 eV no site would count as empty if an atom could fill one from 0.05 bonds farther, so the threshold for a vacancy may rest on our rule for an empty site. A repeat (r²SCAN on four k-points) gave 64.5 eV for any damage, and not 49.1.", "r²SCAN": 49.1}, {"member": "random direction 3, along [−0.03 −0.97 1 0.8], 57° from pointing at a bonded neighbour", "note": "Of this element's two sites, the struck one is that with an atom of the other element 3.15 Å away along c.", "r²SCAN": 21.6}, {"member": "random direction 4, along [0.59 −1 0.41 −0.04], 34° from pointing at a bonded neighbour", "note": "Of this element's two sites, the struck one is that with an atom of the other element 3.15 Å away along c.", "r²SCAN": 28.4}, {"member": "random direction 5, along [0.01 0.04 −0.05 1], 69° from pointing at a bonded neighbour", "note": "Of this element's two sites, the struck one is that with an atom of the other element 3.15 Å away along c. ", "r²SCAN": 64.5}, {"member": "random direction 6, along [0.74 −1 0.26 0], 24° from pointing at a bonded neighbour", "note": "This direction's search began at 39.1 eV, as an earlier one had found no lasting damage under that. The kick of 56.3 eV was added to it, since a repeat had left a vacancy there. In this direction the damage was watched three times as long as in others, since that of one kick had healed, or seemed to change, after the usual time. Of this element's two sites, the struck one is that with an atom of the other element 3.15 Å away along c. At 46.9 eV a site of C is filled only by an atom of Si that is 0.59 bonds from it, and could also be called empty, so the threshold for a vacancy may rest on our rule for an empty site. The damage at 46.9 eV lies in a narrow window, since the next stronger kick that was tried, 51.4 eV, left none. ", "r²SCAN": 44.8}]}, {"quantity": "the threshold displacement energy for a vacancy and an interstitial, in eV", "methods_and_checks": ["Molecular dynamics in r²SCAN, in VASP, from rest, in cells of about 140 to 200 atoms. The damage may be among any of the crystal's elements, and not only the struck one. In tetrahedral semiconductors this method passed its check against measurements. It sets r²SCAN's least threshold for a vacancy and an interstitial, over 10 to 16 directions, against one study's least threshold for each atom, as measured by irradiation with electrons: Si in Si, 10.4 against 12.9 eV (−19%, Loferski and Rappaport, Phys. Rev. 111, 432 (1958)); Ge in Ge, 9.52 against 14.5 eV (−34%, Loferski and Rappaport, Phys. Rev. 111, 432 (1958)); C in diamond, 31.1 against 35 eV (−11%, Phys. Rev. B 14, 3690 (1976)); C in SiC (3C), 18 against 21 eV (−14%, Limoge, C. R. Physique 9, 370 (2008)); As in GaAs, 10.4 against 10 eV (+4%, Barry et al., IEEE Trans. Nucl. Sci. 37, 1726 (1990)); P in InP, 10.4 against 8 eV (+30%, Massarani and Bourgoin, Phys. Rev. B 34, 2470 (1986)); Ga in GaN, 23.7 against 19 eV (+25%, IEEE Trans. Nucl. Sci. (2002)). The median error is 19%, against a pass mark of 25%. Of the 13 pairs whose measured values differ by a factor of 1.5 or more, 11 are in the right order, against a mark of 80%, and the error in their log ratios is 32% of those ratios' size, against a mark of 50%. Our rule for an empty site was changed after InP's first results had been seen. That is 7 of the 14 atoms that were planned, and the rest were left out for their cost and their little use in chips. Indium in InP wasn't among them, as its two measurements disagree (3 to 4 eV, and 6.7), but our 10.4 eV is at least 55% over both, and with 6.7 the pairs' order would just miss its mark. Our damage may be among any element and has to last only a picosecond or less, whereas a measurement is put down to one element, and sees only defects that last far longer."], "members": [{"member": "about 3° off [0 0 0 1], 68° from pointing at a bonded neighbour", "note": "Of this element's two sites, the struck one is that with an atom of the other element 3.15 Å away along c.", "r²SCAN": 93.0}, {"member": "about 3° off [0 0 0 −1], 3° from pointing at a bonded neighbour", "note": "Of this element's two sites, the struck one is that with an atom of the other element 3.15 Å away along c.", "r²SCAN": 93.0}, {"member": "about 3° off [1 1 −2 0], 36° from pointing at a bonded neighbour", "note": "Of this element's two sites, the struck one is that with an atom of the other element 3.15 Å away along c.", "r²SCAN": 19.7}, {"member": "about 3° off [1 0 −1 0], 59° from pointing at a bonded neighbour", "note": "Of this element's two sites, the struck one is that with an atom of the other element 3.15 Å away along c.", "r²SCAN": 31.1}, {"member": "about 3° off the line of one of its bonds, towards that neighbour, 3° from pointing at a bonded neighbour", "note": "The site that is emptied is one of Si. Of this element's two sites, the struck one is that with an atom of the other element 3.15 Å away along c.", "r²SCAN": 41.0}, {"member": "about 3° off the line of one of its bonds, away from that neighbour, 68° from pointing at a bonded neighbour", "note": "Of this element's two sites, the struck one is that with an atom of the other element 3.15 Å away along c.", "r²SCAN": 21.6}, {"member": "random direction 1, along [−1 0.52 0.48 0.73], 45° from pointing at a bonded neighbour", "note": "Of this element's two sites, the struck one is that with an atom of the other element 3.15 Å away along c.", "r²SCAN": 26.0}, {"member": "random direction 2, along [0.45 0.55 −1 0.12], 26° from pointing at a bonded neighbour", "note": "Of this element's two sites, the struck one is that with an atom of the other element 3.15 Å away along c. At 51.4 eV no site would count as empty if an atom could fill one from 0.05 bonds farther, so the threshold for a vacancy may rest on our rule for an empty site. A repeat (r²SCAN on four k-points) gave 64.5 eV for any damage, and not 49.1.", "r²SCAN": 49.1}, {"member": "random direction 3, along [−0.03 −0.97 1 0.8], 57° from pointing at a bonded neighbour", "note": "Of this element's two sites, the struck one is that with an atom of the other element 3.15 Å away along c.", "r²SCAN": 21.6}, {"member": "random direction 4, along [0.59 −1 0.41 −0.04], 34° from pointing at a bonded neighbour", "note": "Of this element's two sites, the struck one is that with an atom of the other element 3.15 Å away along c.", "r²SCAN": 28.4}, {"member": "random direction 5, along [0.01 0.04 −0.05 1], 69° from pointing at a bonded neighbour", "note": "Of this element's two sites, the struck one is that with an atom of the other element 3.15 Å away along c. ", "r²SCAN": 77.5}, {"member": "random direction 6, along [0.74 −1 0.26 0], 24° from pointing at a bonded neighbour", "note": "This direction's search began at 39.1 eV, as an earlier one had found no lasting damage under that. The kick of 56.3 eV was added to it, since a repeat had left a vacancy there. In this direction the damage was watched three times as long as in others, since that of one kick had healed, or seemed to change, after the usual time. Of this element's two sites, the struck one is that with an atom of the other element 3.15 Å away along c. At 46.9 eV a site of C is filled only by an atom of Si that is 0.59 bonds from it, and could also be called empty, so the threshold for a vacancy may rest on our rule for an empty site. The damage at 46.9 eV lies in a narrow window, since the next stronger kick that was tried, 51.4 eV, left none. ", "r²SCAN": 53.8}]}, {"quantity": "the energy stored in the relaxed damage that the weakest damaging kick leaves, in eV", "methods_and_checks": ["Single points in VASP, without spin, on the damage that r²SCAN's molecular dynamics left, relaxed in r²SCAN. The members' damage may be of different kinds. These energies haven't been checked against measurements."], "members": [{"member": "about 3° off [0 0 0 1], 68° from pointing at a bonded neighbour", "note": "Of this element's two sites, the struck one is that with an atom of the other element 3.15 Å away along c.", "r²SCAN": 17.9, "PBEsol": 16.22, "RPBE": 16.75, "HSE06": 17.79}, {"member": "about 3° off [0 0 0 −1], 3° from pointing at a bonded neighbour", "note": "Of this element's two sites, the struck one is that with an atom of the other element 3.15 Å away along c.", "r²SCAN": 17.92, "PBEsol": 16.05, "RPBE": 16.6, "HSE06": 17.89}, {"member": "about 3° off [1 1 −2 0], 36° from pointing at a bonded neighbour", "note": "Of this element's two sites, the struck one is that with an atom of the other element 3.15 Å away along c.", "r²SCAN": 10.43, "PBEsol": 9.52, "RPBE": 9.75, "HSE06": 10.42}, {"member": "about 3° off [1 0 −1 0], 59° from pointing at a bonded neighbour", "note": "Of this element's two sites, the struck one is that with an atom of the other element 3.15 Å away along c.", "r²SCAN": 11.71, "PBEsol": 10.7, "RPBE": 10.99, "HSE06": 11.72}, {"member": "about 3° off the line of one of its bonds, towards that neighbour, 3° from pointing at a bonded neighbour", "note": "The site that is emptied is one of Si. Of this element's two sites, the struck one is that with an atom of the other element 3.15 Å away along c.", "r²SCAN": 15.73, "PBEsol": 14.98, "RPBE": 15.27, "HSE06": 16.03}, {"member": "about 3° off the line of one of its bonds, away from that neighbour, 68° from pointing at a bonded neighbour", "note": "Of this element's two sites, the struck one is that with an atom of the other element 3.15 Å away along c.", "r²SCAN": 11.87, "PBEsol": 10.84, "RPBE": 11.1, "HSE06": 11.86}, {"member": "random direction 1, along [−1 0.52 0.48 0.73], 45° from pointing at a bonded neighbour", "note": "Of this element's two sites, the struck one is that with an atom of the other element 3.15 Å away along c.", "r²SCAN": 11.72, "PBEsol": 10.71, "RPBE": 11.0, "HSE06": 11.74}, {"member": "random direction 2, along [0.45 0.55 −1 0.12], 26° from pointing at a bonded neighbour", "note": "Of this element's two sites, the struck one is that with an atom of the other element 3.15 Å away along c. At 51.4 eV no site would count as empty if an atom could fill one from 0.05 bonds farther, so the threshold for a vacancy may rest on our rule for an empty site. A repeat (r²SCAN on four k-points) gave 64.5 eV for any damage, and not 49.1.", "r²SCAN": 9.23, "PBEsol": 8.26, "RPBE": 8.58, "HSE06": 8.98}, {"member": "random direction 3, along [−0.03 −0.97 1 0.8], 57° from pointing at a bonded neighbour", "note": "Of this element's two sites, the struck one is that with an atom of the other element 3.15 Å away along c.", "r²SCAN": 11.73, "PBEsol": 10.66, "RPBE": 10.94, "HSE06": 11.69}, {"member": "random direction 4, along [0.59 −1 0.41 −0.04], 34° from pointing at a bonded neighbour", "note": "Of this element's two sites, the struck one is that with an atom of the other element 3.15 Å away along c.", "r²SCAN": 11.96, "PBEsol": 10.78, "RPBE": 11.08, "HSE06": 11.96}, {"member": "random direction 5, along [0.01 0.04 −0.05 1], 69° from pointing at a bonded neighbour", "note": "Of this element's two sites, the struck one is that with an atom of the other element 3.15 Å away along c. ", "r²SCAN": 5.96, "PBEsol": 5.3, "RPBE": 5.46, "HSE06": 5.77}, {"member": "random direction 6, along [0.74 −1 0.26 0], 24° from pointing at a bonded neighbour", "note": "This direction's search began at 39.1 eV, as an earlier one had found no lasting damage under that. The kick of 56.3 eV was added to it, since a repeat had left a vacancy there. In this direction the damage was watched three times as long as in others, since that of one kick had healed, or seemed to change, after the usual time. Of this element's two sites, the struck one is that with an atom of the other element 3.15 Å away along c. At 46.9 eV a site of C is filled only by an atom of Si that is 0.59 bonds from it, and could also be called empty, so the threshold for a vacancy may rest on our rule for an empty site. The damage at 46.9 eV lies in a narrow window, since the next stronger kick that was tried, 51.4 eV, left none. ", "r²SCAN": 7.87, "PBEsol": 6.97, "RPBE": 7.2, "HSE06": 7.71}], "agreement": {"margin": 0.2, "all methods": {"on_each_member's_sign": {"agree": 12, "disagree": 0}, "on_each_pair's_order": {"agree": 55, "disagree": 0, "too_close_to_tell": 11}}, "PBEsol against r²SCAN": {"on_each_member's_sign": {"agree": 12, "disagree": 0}, "on_each_pair's_order": {"agree": 55, "disagree": 0, "too_close_to_tell": 11}, "mean_difference": -1.09, "mean_absolute_difference_as_percent_of_the_mean_size": 9.1, "mean_absolute_difference_in_changes_between_members_as_percent_of_their_mean_size": 8.9}, "RPBE against r²SCAN": {"on_each_member's_sign": {"agree": 12, "disagree": 0}, "on_each_pair's_order": {"agree": 55, "disagree": 0, "too_close_to_tell": 11}, "mean_difference": -0.776, "mean_absolute_difference_as_percent_of_the_mean_size": 6.5, "mean_absolute_difference_in_changes_between_members_as_percent_of_their_mean_size": 6.5}, "HSE06 against r²SCAN": {"on_each_member's_sign": {"agree": 12, "disagree": 0}, "on_each_pair's_order": {"agree": 58, "disagree": 0, "too_close_to_tell": 8}, "mean_difference": -0.0392, "mean_absolute_difference_as_percent_of_the_mean_size": 0.8, "mean_absolute_difference_in_changes_between_members_as_percent_of_their_mean_size": 3.6}}}]}